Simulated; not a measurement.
{"formula": "Sr2PdTiO6", "space_group": "P2_1/c", "property": "relaxed structure and formation energy", "method": {"name": "r²SCAN", "program": "dft", "known_error": "On oxides and halides in our tests, it missed measured formation enthalpies by 0.07 eV per atom and volumes by 1% on average. Its competing phases and elements may have used any of our builds. Put on one zero, their energies agreed within 0.13 meV per atom in nine of ten, but about one magnetic run in fifty ended in another state."}, "notes": ["A learned potential took the relaxation's first steps, and DFT finished it. No distortion of lower symmetry was looked for, except any that an order of spins or orbitals brings, so the crystal may be unstable against one.", "The hull is built from a list of measured and predicted phases of these elements, in the same method. Most of those were relaxed by a learned potential and then loosely by DFT, which in a few left the potential's cell as it was.", "In our tests the cohesive energies of 22 transition metals missed by 0.4 eV per atom on average, and a compound carries its elements' errors in proportion.", "A label such as O1 counts that element's sites, in the structure's order.", "Our list of phases has no other structure of this formula, so none was compared.", "In our tests on compounds of Rh, Ir, Pd, Pt or Au with oxygen or a halogen, the gap in r²SCAN was typically 30 to 50% narrower than HSE06's, which may itself be too wide."], "values": {"formation_energy_eV_per_atom": -2.537, "energy_above_hull_meV_per_atom": 4, "cohesive_energy_eV_per_atom": 5.48, "band_gap_eV": 1.11, "gap_is_direct": false, "least_direct_gap_eV": 1.12, "density_g_per_cm3": 5.9, "volume_Å3_per_atom": 11.98, "magnetic_order": "none", "dimensions_of_bonding": 3, "is_polar": false, "nearest_neighbours_Å": {"Ti–O": 1.95, "Pd–O": 1.99, "Sr–O": 2.54}, "neighbours": {"Sr": "12 O at 2.54 to 3.02 Å [SrO₁₂ cuboctahedron]", "Pd": "6 O at 1.99 Å [PdO₆ octahedron]", "Ti": "6 O at 1.95 Å [TiO₆ octahedron]", "O1": "1 Ti at 1.95 Å, 1 Pd at 1.99 Å (Ti–O–Pd 168°) and 4 Sr at 2.58 to 3.00 Å", "O2": "1 Ti at 1.95 Å, 1 Pd at 1.99 Å (Ti–O–Pd 168°) and 4 Sr at 2.58 to 3.00 Å", "O3": "1 Ti at 1.95 Å, 1 Pd at 1.99 Å (Ti–O–Pd 166°) and 4 Sr at 2.54 to 3.02 Å"}, "shortest_distances_of_other_pairs_Å": {"Sr–Pd": 3.34, "Sr–Ti": 3.34, "Sr–Sr": 3.9, "Pd–Ti": 3.91}, "lowest_mixture_of_other_formulas": [{"formula": "Sr4PdTi3O12", "space_group": "P-1", "share_of_atoms": 0.667, "formation_energy_eV_per_atom": -2.998, "structure_is_by_analogy": true}, {"formula": "Sr2Pd3O8", "space_group": "C2/m", "share_of_atoms": 0.2, "formation_energy_eV_per_atom": -1.389, "structure_is_from": "Alexandria"}, {"formula": "Sr7Pd4O15", "space_group": "Pc", "share_of_atoms": 0.133, "formation_energy_eV_per_atom": -1.985, "structure_is_by_analogy": true}], "energy_above_that_mixture_meV_per_atom": 4}, "structure": {"cell": {"a": 5.558, "b": 5.52, "c": 9.586, "beta": 125.44}, "sites": [["Sr", "4e", 0.248, 0.0088, 0.7497], ["Pd", "2a", 0, 0, 0], ["Ti", "2d", 0.5, 0, 0.5], ["O", "4e", 0.2159, 0.2329, 0.4773], ["O", "4e", 0.2442, 0.7381, 0.477], ["O", "4e", 0.2969, 0.0015, 0.2529]], "relaxed_in": "r²SCAN", "before_relaxation": {"source": "a guess, made by putting other elements into another crystal's structure, and relaxing or resizing it with learned potentials", "space_group": "P2_1/c", "cell": {"a": 5.554, "b": 5.521, "c": 9.59, "beta": 125.39}, "sites": [["Sr", "4e", 0.2488, 0.0094, 0.75], ["Pd", "2a", 0, 0, 0], ["Ti", "2d", 0.5, 0, 0.5], ["O", "4e", 0.2139, 0.2297, 0.4778], ["O", "4e", 0.2486, 0.7352, 0.4779], ["O", "4e", 0.2957, 0.0017, 0.2532]]}}, "notes_on_the_results": {"notes": ["Through its 12 O, Sr shares faces with 6 Sr, 4 Pd and 4 Ti, and corners with 12 Sr. Through its 6 O, Pd shares faces with 8 Sr, and corners with 6 Ti. Through its 6 O, Ti shares faces with 8 Sr, and corners with 6 Pd.", "The formation energy is relative to fcc Sr (ferromagnetic in r²SCAN, unlike the real metal; the moments lower that metal by about 8 meV per Sr atom), fcc Pd (ferromagnetic in r²SCAN, unlike the real metal; the moments lower that metal by about 10 meV per Pd atom), ω-Ti (lower in r²SCAN than its usual form) and O₂ molecules.", "The relaxed crystal is itself among the listed phases, one built by analogy with a form of Sr₂CePdO₆.", "No moments survive from a start with parallel spins.", "The band gap is indirect, from the zone-boundary point k = (0.5, 0.5, −0.5) to Γ. The least direct gap lies at Γ. Here k is in the reciprocal axes of the conventional cell."]}, "run_times": {"relaxation_and_ground_state": ["The learned potential PET-MAD, first guess at the structure, which DFT may not use (20 atoms): 12 s on 4 vCPUs (Intel Xeon).", "r²SCAN single point (20 atoms, 36 k-points, spin-polarised): 22 s on 4 vCPUs (AMD EPYC).", "r²SCAN relaxation, 2 runs (20 atoms): 8 s (36 k-points, 6 steps) and 14 s (150 k-points, 3 steps) on 16 vCPUs (AMD EPYC).", "r²SCAN single point with band energies (20 atoms, 36 k-points, bands at 92 k-points): 12 s on 16 vCPUs (AMD EPYC).", "r²SCAN single point with band energies, 3 runs (20 atoms, 36 k-points): from 14 s (bands at 9 k-points) to 20 s (bands at 34 k-points) on 4 vCPUs (Intel Xeon), summing to 52 s.", "Together these used 15 vCPU-minutes."]}}